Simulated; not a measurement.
{"series": "Permittivity and gap: Ruddlesden–Popper Ba₂TiO₄, as a (001) film under biaxial strain", "what_changes": "the strain", "about": "These values are gathered from the members' own records, and the series may have further members that aren't given here. A pair of members is compared in the methods that have both. The methods disagree on it if two put it in opposite orders, each by more than any stated margin, and it's otherwise too close to tell if one is within that margin. Signs are counted likewise. A percentage is null where the mean size is within the margin. Agreement between methods doesn't show that they're right.", "quantities": [{"quantity": "1000 over the static permittivity normal to the film", "methods_and_checks": ["DFT in VASP at 0 K, in small ordered cells, from structures that the learned potential PET-MAD proposed. Each functional has its own relaxations. A ferroelectric cell's permittivity is that of one frozen domain. So a dopant or strain that makes it more polar can lower it here, and yet raise it at room temperature, by bringing the Curie point nearer. No such permittivity has a check against measurements. Of the checks against measurements that bear on such cells, r²SCAN+rVV10 passed 2 and missed 3, as the members' records say."], "members": [{"member": "−2%", "r²SCAN+rVV10": 45.8, "PBEsol": 43.0, "LDA": 45.7}, {"member": "0%", "note": "By formal charges, its ions' shifts give a polarisation in µC/cm² of 7.8 in r²SCAN+rVV10, 7 in PBEsol and 0 in the LDA. Its own record lists a doubt.", "r²SCAN+rVV10": 50.7, "PBEsol": 47.7, "LDA": 50.4}, {"member": "+2%", "r²SCAN+rVV10": 55.0, "PBEsol": 52.0, "LDA": 54.7}], "agreement": {"margin": 0.6, "all methods": {"on_each_member's_sign": {"agree": 3, "disagree": 0}, "on_each_pair's_order": {"agree": 3, "disagree": 0}}, "PBEsol against r²SCAN+rVV10": {"on_each_member's_sign": {"agree": 3, "disagree": 0}, "on_each_pair's_order": {"agree": 3, "disagree": 0}, "mean_difference": -2.93, "mean_absolute_difference_as_percent_of_the_mean_size": 5.8, "mean_absolute_difference_in_changes_between_members_as_percent_of_their_mean_size": 2.2}, "LDA against r²SCAN+rVV10": {"on_each_member's_sign": {"agree": 3, "disagree": 0}, "on_each_pair's_order": {"agree": 3, "disagree": 0}, "mean_difference": -0.233, "mean_absolute_difference_as_percent_of_the_mean_size": 0.5, "mean_absolute_difference_in_changes_between_members_as_percent_of_their_mean_size": 2.2}}}, {"quantity": "1000 over the mean static permittivity", "methods_and_checks": ["DFT in VASP at 0 K, in small ordered cells, from structures that the learned potential PET-MAD proposed. Each functional has its own relaxations. A ferroelectric cell's permittivity is that of one frozen domain. So a dopant or strain that makes it more polar can lower it here, and yet raise it at room temperature, by bringing the Curie point nearer. No such permittivity has a check against measurements. Of the checks against measurements that bear on such cells, r²SCAN+rVV10 passed 2 and missed 3, as the members' records say."], "members": [{"member": "−2%", "r²SCAN+rVV10": 14.4, "PBEsol": 15.2, "LDA": 21.4}, {"member": "0%", "note": "By formal charges, its ions' shifts give a polarisation in µC/cm² of 7.8 in r²SCAN+rVV10, 7 in PBEsol and 0 in the LDA. Its own record lists a doubt.", "r²SCAN+rVV10": 12.9, "PBEsol": 9.2, "LDA": 4.4}, {"member": "+2%", "r²SCAN+rVV10": 32.9, "PBEsol": 29.2, "LDA": 23.9}], "agreement": {"margin": 0.4, "all methods": {"on_each_member's_sign": {"agree": 3, "disagree": 0}, "on_each_pair's_order": {"agree": 3, "disagree": 0}}, "PBEsol against r²SCAN+rVV10": {"on_each_member's_sign": {"agree": 3, "disagree": 0}, "on_each_pair's_order": {"agree": 3, "disagree": 0}, "mean_difference": -2.2, "mean_absolute_difference_as_percent_of_the_mean_size": 13.6, "mean_absolute_difference_in_changes_between_members_as_percent_of_their_mean_size": 22.5}, "LDA against r²SCAN+rVV10": {"on_each_member's_sign": {"agree": 3, "disagree": 0}, "on_each_pair's_order": {"agree": 3, "disagree": 0}, "mean_difference": -3.5, "mean_absolute_difference_as_percent_of_the_mean_size": 40.7, "mean_absolute_difference_in_changes_between_members_as_percent_of_their_mean_size": 80.0}}}, {"quantity": "the permittivity between fields of ±1 MV/cm normal to the film", "methods_and_checks": ["DFT in VASP at 0 K, in small ordered cells, from structures that the learned potential PET-MAD proposed. Each functional has its own relaxations. Of the checks against measurements that bear on such cells, r²SCAN+rVV10 passed none and missed 1, as the members' records say."], "members": [{"member": "−2%", "r²SCAN+rVV10": 21.8, "PBEsol": 23.2, "LDA": 21.9}, {"member": "0%", "note": "Its own record lists a doubt.", "r²SCAN+rVV10": 19.8, "PBEsol": 21.0, "LDA": 19.8}, {"member": "+2%", "r²SCAN+rVV10": 18.2, "PBEsol": 19.3, "LDA": 18.3}], "agreement": {"margin": 0.7, "all methods": {"on_each_member's_sign": {"agree": 3, "disagree": 0}, "on_each_pair's_order": {"agree": 3, "disagree": 0}}, "PBEsol against r²SCAN+rVV10": {"on_each_member's_sign": {"agree": 3, "disagree": 0}, "on_each_pair's_order": {"agree": 3, "disagree": 0}, "mean_difference": 1.23, "mean_absolute_difference_as_percent_of_the_mean_size": 6.2, "mean_absolute_difference_in_changes_between_members_as_percent_of_their_mean_size": 8.3}, "LDA against r²SCAN+rVV10": {"on_each_member's_sign": {"agree": 3, "disagree": 0}, "on_each_pair's_order": {"agree": 3, "disagree": 0}, "mean_difference": 0.0667, "mean_absolute_difference_as_percent_of_the_mean_size": 0.3, "mean_absolute_difference_in_changes_between_members_as_percent_of_their_mean_size": 2.8}}}, {"quantity": "the gap, in eV", "methods_and_checks": ["DFT in VASP at 0 K, in small ordered cells, from structures that the learned potential PET-MAD proposed. Each functional has its own relaxations, but for the hybrids and any G₀W₀, which are on the r²SCAN+rVV10 structures. Of the checks against measurements that bear on such cells, HSE06 passed 1 and missed none, as the members' records say."], "members": [{"member": "−2%", "r²SCAN+rVV10": 2.3, "PBEsol": 1.86, "LDA": 1.83, "HSE06": 3.42, "dielectric-dependent hybrid": 3.61}, {"member": "0%", "note": "Its own record lists a doubt.", "r²SCAN+rVV10": 2.38, "PBEsol": 1.9, "LDA": 1.72, "HSE06": 3.52, "dielectric-dependent hybrid": 3.75, "G₀W₀": 4.08}, {"member": "+2%", "r²SCAN+rVV10": 2.76, "PBEsol": 2.31, "LDA": 2.09, "HSE06": 3.91, "dielectric-dependent hybrid": 4.2}], "agreement": {"margin": 0.02, "all methods": {"on_each_member's_sign": {"agree": 3, "disagree": 0}, "on_each_pair's_order": {"agree": 2, "disagree": 1}}, "PBEsol against r²SCAN+rVV10": {"on_each_member's_sign": {"agree": 3, "disagree": 0}, "on_each_pair's_order": {"agree": 3, "disagree": 0}, "mean_difference": -0.457, "mean_absolute_difference_as_percent_of_the_mean_size": 18.4, "mean_absolute_difference_in_changes_between_members_as_percent_of_their_mean_size": 8.7}, "LDA against r²SCAN+rVV10": {"on_each_member's_sign": {"agree": 3, "disagree": 0}, "on_each_pair's_order": {"agree": 2, "disagree": 1}, "mean_difference": -0.6, "mean_absolute_difference_as_percent_of_the_mean_size": 24.2, "mean_absolute_difference_in_changes_between_members_as_percent_of_their_mean_size": 43.5}, "HSE06 against r²SCAN+rVV10": {"on_each_member's_sign": {"agree": 3, "disagree": 0}, "on_each_pair's_order": {"agree": 3, "disagree": 0}, "mean_difference": 1.14, "mean_absolute_difference_as_percent_of_the_mean_size": 45.8, "mean_absolute_difference_in_changes_between_members_as_percent_of_their_mean_size": 6.5}, "dielectric-dependent hybrid against r²SCAN+rVV10": {"on_each_member's_sign": {"agree": 3, "disagree": 0}, "on_each_pair's_order": {"agree": 3, "disagree": 0}, "mean_difference": 1.37, "mean_absolute_difference_as_percent_of_the_mean_size": 55.4, "mean_absolute_difference_in_changes_between_members_as_percent_of_their_mean_size": 28.3}}}]}